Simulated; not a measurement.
{"material": "amorphous Al₇₆Zr₂₄ oxynitride with 40% N", "family": "silicate glasses and oxynitrides", "design": {"base": "Al", "second": "Zr", "second_percent": 24, "third": null, "third_percent": 0, "fourth": null, "fourth_percent": 0, "nitrogen": 40}, "nominal_atomic_percent": {"Al": 32.34, "N": 22.98, "O": 34.47, "Zr": 10.21}, "method": "One cell of this glass, which learned potentials quenched from the melt and DFT then relaxed. One cell's values scatter about the glass's. Springs kept the hot anions from pairing. So fast a quench leaves more disorder than a real glass has, and the composition may really crystallise or unmix. VASP then calculated the cells in r²SCAN+rVV10 at one k-point, without spin. A cell counts as relaxed if no force is over 0.15 eV/Å. A learned potential proposes how the ions follow a strain or a field, and directions in which it slides are pinned. That can leave one cell's modulus a fifth too high. The moduli are Voigt's averages, an upper bound. Neighbours are counted within 1.32 times the cation's usual distance to its three nearest anions, and their means are over the cations. The mean bond length averages each kind of bond's median. The formation energy is from the elements' crystals and molecules, whose runs had their own cutoff and k-meshes, with no correction. The electrons' responses are plain r²SCAN's. The spectrum is of independent electrons on a finer mesh, with the empty bands raised by HSE06's shift. Tauc's line is fitted where α is 30,000 to 200,000 per cm, and no gap is given where it ends well below the cells' lowest transitions. The index is at 633 nm, from ε∞ in a finite field, with that spectrum's dispersion.", "check_against_measurements": {"summary": "Against measurements on dense films and bulk glasses of oxides and oxynitrides, this method's mean error, and its root-mean-square error in a change, were: density 1% low and 5% (45 cases); Young's modulus 18% low and 21% (29 cases); index 1% high and 3% (34 cases); dielectric constant κ 3% low and 37% (76 cases); Tauc gap 13% low and 23% (31 cases, and 1 with no value). Over amorphous materials of all sorts, they were 1% high and 2% for 50 bond lengths, and 1% high and 13% for 53 coordination numbers. No formation energy or thermal conductivity was compared.", "properties": {"density": {"bar": "met", "least_change_taken_as_resolved": "12%"}, "Young's modulus": {"bar": "missed, with an error in a change of 21% (23% among films), against a bar of 11% and 64% for predicting no change", "least_change_taken_as_resolved": "26%"}, "refractive index": {"bar": "missed, with an error in a change of 4.1% among films, against a bar of 3.5% and 19% for predicting no change", "least_change_taken_as_resolved": "7%"}, "dielectric constant κ": {"bar": "missed, with an error in a change of 37% (45% among films), against a bar of 15% and 90% for predicting no change", "least_change_taken_as_resolved": "45%"}, "Tauc gap": {"bar": "missed, with an error in a change of 23%, against a bar of 9% and 39% for predicting no change", "least_change_taken_as_resolved": "26%"}, "mean bond length": {"bar": "missed, with an error in a change of 2.7% among films, against a bar of 2% and 22% for predicting no change", "least_change_taken_as_resolved": "4%"}, "mean coordination number": {"bar": "missed, with an error in a change of 13% (15% among films), against a bar of 10% and 69% for predicting no change", "least_change_taken_as_resolved": "17%"}}}, "atoms_in_the_cell": {"Al": 32, "N": 24, "O": 34, "Zr": 11}, "density_g_per_cm3": 3.943, "youngs_modulus_gpa": 180.224, "mean_coordination": 4.698, "mean_bond_length_angstrom": 1.952, "formation_energy_ev_per_atom": -2.48, "bulk_modulus_gpa": 142.577, "shear_modulus_gpa": 69.891, "failures": [], "structure_from_the_learned_potential": {"cubic_cell_side_angstrom": 10.499, "positions_angstrom": {"Al": [[6.617, 3.091, 7.017], [1.237, 0.788, 9.893], [3.899, 10.247, 9.292], [1.221, 0.22, 6.99], [3.103, 5.815, 8.921], [4.379, 2.577, 4.987], [3.008, 10.122, 4.727], [8.197, 7.789, 6.49], [10.34, 0.819, 4.496], [10.462, 6.06, 5.414], [3.731, 4.539, 3.494], [4.286, 5.956, 0.868], [1.421, 3.06, 5.592], [4.875, 8.061, 10.037], [2.246, 7.399, 3.72], [5.968, 5.373, 5.753], [5.207, 8.063, 7.047], [8.386, 8.965, 3.29], [1.091, 6.9, 1.013], [5.583, 0.54, 6.409], [6.536, 8.244, 1.639], [8.674, 3.603, 4.572], [7.961, 6.388, 3.492], [9.178, 3.141, 9.277], [0.602, 9.819, 2.493], [1.549, 8.478, 9.306], [3.984, 1.771, 0.483], [2.197, 1.856, 2.668], [5.467, 8.322, 4.298], [2.419, 7.694, 6.519], [6.497, 5.967, 8.639], [3.313, 2.552, 7.978]], "N": [[10.134, 0.316, 6.21], [6.508, 9.364, 3.143], [4.866, 6.259, 9.53], [8.104, 6.471, 9.443], [10.215, 4.653, 9.369], [7.224, 1.093, 5.618], [0.065, 2.139, 9.939], [7.929, 2.423, 8.172], [4.813, 7.631, 1.455], [9.403, 10.471, 3.083], [8.232, 3.376, 0.406], [0.056, 7.73, 10.157], [3.652, 8.562, 3.944], [9.404, 5.285, 4.109], [0.25, 5.332, 1.472], [8.278, 7.6, 1.984], [1.488, 8.201, 2.257], [1.559, 0.348, 3.788], [2.988, 1.327, 9.364], [4.85, 2.301, 6.868], [0.493, 2.689, 2.135], [3.014, 8.919, 10.284], [1.848, 7.049, 8.132], [2.653, 3.047, 4.103]], "O": [[5.054, 0.247, 0.02], [2.789, 4.1, 8.679], [8.528, 7.972, 4.757], [2.833, 2.967, 1.171], [2.536, 5.941, 0.249], [5.451, 2.769, 0.134], [6.656, 7.052, 7.106], [10.287, 2.666, 4.808], [0.719, 0.13, 0.948], [5.465, 2.486, 3.428], [4.656, 8.907, 8.419], [1.95, 1.927, 6.846], [2.461, 9.553, 6.379], [5.723, 9.209, 5.87], [8.548, 8.915, 7.818], [6.595, 8.639, 10.388], [6.033, 4.714, 7.508], [7.385, 5.187, 2.23], [8.542, 0.169, 10.084], [2.433, 5.707, 3.271], [9.374, 6.486, 6.703], [1.0, 10.045, 8.624], [7.149, 1.236, 1.511], [6.31, 6.645, 4.44], [3.501, 0.763, 1.955], [4.721, 4.729, 2.033], [6.333, 0.284, 8.079], [1.242, 7.328, 5.196], [4.397, 0.704, 4.938], [4.662, 4.463, 4.98], [1.039, 4.734, 5.777], [7.29, 4.035, 5.563], [8.144, 2.633, 3.196], [4.031, 7.001, 6.369]], "Zr": [[10.264, 6.345, 8.513], [9.378, 1.601, 1.312], [3.446, 9.222, 1.8], [1.188, 3.768, 0.215], [8.39, 0.551, 7.213], [0.67, 4.378, 3.245], [6.768, 1.256, 9.878], [8.571, 8.584, 9.892], [6.528, 3.411, 1.815], [6.777, 0.943, 3.593], [8.788, 5.442, 0.675]]}}, "structure_relaxed_by_dft": {"cubic_cell_side_angstrom": 10.497, "positions_angstrom": {"Al": [[6.61, 3.101, 7.032], [1.23, 0.788, 9.893], [3.898, 10.244, 9.291], [1.225, 0.22, 6.995], [3.098, 5.809, 8.912], [4.381, 2.572, 4.989], [3.004, 10.122, 4.725], [8.19, 7.791, 6.479], [10.332, 0.815, 4.495], [10.458, 6.057, 5.415], [3.734, 4.529, 3.492], [4.278, 5.949, 0.865], [1.417, 3.059, 5.591], [4.872, 8.06, 10.039], [2.247, 7.395, 3.716], [5.959, 5.377, 5.755], [5.204, 8.06, 7.044], [8.385, 8.962, 3.281], [1.09, 6.895, 1.012], [5.589, 0.531, 6.405], [6.54, 8.229, 1.633], [8.67, 3.603, 4.577], [7.956, 6.386, 3.493], [9.182, 3.155, 9.277], [0.603, 9.816, 2.491], [1.544, 8.474, 9.312], [3.994, 1.769, 0.484], [2.194, 1.85, 2.673], [5.468, 8.327, 4.293], [2.414, 7.684, 6.514], [6.496, 5.971, 8.638], [3.316, 2.547, 7.977]], "N": [[10.137, 0.305, 6.208], [6.509, 9.358, 3.131], [4.854, 6.258, 9.527], [8.102, 6.481, 9.441], [10.216, 4.668, 9.388], [7.239, 1.079, 5.608], [0.071, 2.153, 9.935], [7.927, 2.432, 8.178], [4.81, 7.626, 1.45], [9.399, 10.472, 3.075], [8.24, 3.379, 0.413], [0.047, 7.721, 10.159], [3.649, 8.562, 3.942], [9.397, 5.286, 4.106], [0.257, 5.332, 1.483], [8.282, 7.595, 1.978], [1.49, 8.199, 2.253], [1.552, 0.348, 3.787], [2.984, 1.327, 9.368], [4.853, 2.297, 6.866], [0.503, 2.692, 2.131], [3.018, 8.916, 10.279], [1.846, 7.046, 8.135], [2.653, 3.045, 4.108]], "O": [[5.057, 0.253, 0.015], [2.783, 4.089, 8.699], [8.521, 7.979, 4.75], [2.849, 2.963, 1.178], [2.527, 5.934, 0.243], [5.456, 2.772, 0.128], [6.656, 7.049, 7.099], [10.28, 2.666, 4.807], [0.709, 0.132, 0.949], [5.458, 2.484, 3.43], [4.665, 8.908, 8.419], [1.951, 1.923, 6.842], [2.453, 9.544, 6.372], [5.718, 9.207, 5.868], [8.539, 8.92, 7.806], [6.592, 8.637, 10.389], [6.024, 4.721, 7.51], [7.382, 5.19, 2.229], [8.548, 0.175, 10.092], [2.446, 5.707, 3.27], [9.369, 6.497, 6.696], [0.998, 10.041, 8.627], [7.144, 1.242, 1.514], [6.311, 6.644, 4.441], [3.506, 0.762, 1.956], [4.724, 4.727, 2.033], [6.34, 0.293, 8.073], [1.239, 7.32, 5.188], [4.397, 0.701, 4.934], [4.661, 4.46, 4.98], [1.028, 4.73, 5.798], [7.289, 4.034, 5.571], [8.137, 2.643, 3.2], [4.028, 6.993, 6.373]], "Zr": [[10.262, 6.343, 8.505], [9.38, 1.606, 1.306], [3.455, 9.212, 1.801], [1.216, 3.768, 0.214], [8.395, 0.559, 7.206], [0.673, 4.383, 3.245], [6.771, 1.259, 9.878], [8.568, 8.593, 9.876], [6.524, 3.414, 1.82], [6.778, 0.935, 3.583], [8.797, 5.461, 0.679]]}}, "run_times": ["melt and quench on the learned potential PET-MAD-S 1.6 (with VASP's single points, to correct its pressure), 6 runs (99 to 101 atoms): 5,916 to 6,649 s each on 4 vCPUs (AMD EPYC).", "r²SCAN+rVV10 relaxation in VASP, 6 runs (99 to 101 atoms): 161 to 403 s each on 16 vCPUs (AMD EPYC, Intel Xeon).", "r²SCAN response to a field in VASP, 4 runs (99 to 101 atoms): 703 to 1,583 s each on 16 vCPUs (AMD EPYC, Intel Xeon).", "r²SCAN+rVV10 force constants in VASP, 4 runs (99 to 101 atoms): 479 to 611 s each on 16 vCPUs (AMD EPYC).", "r²SCAN+rVV10 elastic constants in VASP, 6 runs (99 to 101 atoms): 458 to 905 s each on 16 vCPUs (AMD EPYC, Intel Xeon).", "HSE06 levels in VASP, 4 runs (99 to 101 atoms): 125 to 179 s each on 16 vCPUs (AMD EPYC, Intel Xeon).", "r²SCAN optical spectrum in VASP, 4 runs (99 to 101 atoms): 424 to 707 s each on 16 vCPUs (AMD EPYC, Intel Xeon)."]}